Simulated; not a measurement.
{"formula": "ScCoRuIn", "space_group": "F-43m", "property": "Bader charges", "method": {"name": "r²SCAN, with Bader's analysis of the density", "program": "our DFT code", "known_error": "In our tests on over 100 crystals, our DFT code's and VASP's mean charges of an element differed by 0.01 e in the median, and by about 0.3 e at most, in perchlorates, where our DFT code's match a calculation with all the electrons."}, "notes": ["A Bader charge is not an oxidation state: in a salt it's usually smaller, and in an alloy it also counts how the atoms share the space.", "Our own script averages the atoms' charges, and gives any maximum of the density on a bond between two like atoms of a non-metal or metalloid to those atoms.", "Electrons between the atoms, as in an electride, count as an atom's unless the density has a maximum there.", "The remaining notes are on the crystal's structure and ground state.", "r²SCAN puts the magnetic metals Cr, Fe and Co too low in energy beside many of their compounds, so one that has been made can seem unstable, most of all where that element is among its competing phases.", "r²SCAN can give a metal moments that are too large, or that the real one lacks, and can choose the wrong order."], "caution": "The crystal's structure or ground state is in some doubt; see the notes after the results.", "values": {"mean_charges_e": {"Sc": 1.53, "Co": -0.45, "Ru": -1.22, "In": 0.14}, "mean_basin_volumes_Å3": {"Sc": 10.1, "Co": 15.5, "Ru": 21.2, "In": 17.3}}, "structure": {"cell": {"a": 6.352}, "sites": [["Sc", "4a", 0, 0, 0], ["Co", "4c", 0.25, 0.25, 0.25], ["Ru", "4d", 0.75, 0.75, 0.75], ["In", "4b", 0.5, 0.5, 0.5]], "relaxed_in": "r²SCAN", "starting_structure": "a calculated one from the Open Quantum Materials Database"}, "ground_state": {"method": "r²SCAN", "program": "our DFT code", "energy_above_hull_meV_per_atom": 119, "magnetic_order": "antiferromagnetic"}, "notes_on_the_results": {"notes": ["The remaining notes are on the crystal's structure and ground state.", "In its magnetic order, a distortion strains the crystal by up to 0.2%, which is averaged out in the structure that is given."]}, "run_times": {"this_property": ["Our DFT code, r²SCAN single point with Bader charges (8 atoms, 864 k-points, spin-polarised): 32 s on 16 vCPUs (Intel Xeon)."]}}